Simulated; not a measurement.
{"formula": "Li2ThSb2", "space_group": "P-3m1", "property": "orbital make-up of the electronic states", "method": {"name": "r²SCAN+rVV10, with Löwdin's projections of the states", "program": "our DFT code", "known_error": "In our tests on 61 crystals, our DFT code and VASP agreed within 0.05 eV on a centre and 1 point on a share nine times in ten, but another choice of orbitals often changes a share by 10 to 60% of itself, and typically moves a centre by 0.1 eV, or by 0.3 for an early metal's d and 0.7 for a metal's p."}, "notes": ["Our DFT code projects the states on free atoms' orbitals, made orthogonal by Löwdin's method, and our own script averages over energy, so counts and shares are approximate.", "A shell's centre is the mean energy of the middle 80% of its filled states, over all its element's atoms, and its marks are the means around their 10% and 90% points. Its count includes its share of the bonds, so a formally empty shell has one too.", "Energies are from the valence-band top, and states are counted down to −12 eV, or −17 for Th 6d, Sb 5s and Sb 5p. A shell may have gaps between its marks, so its centre is a mean and needn't be a level. Weight in a distant band can pull a mark far out, and the centre too.", "The shares of the highest filled and the lowest empty state are means over any states that are degenerate with them. Those within 0.3 eV can differ, since a flatter band nearby can outweigh that state.", "In reality the 5f states of Th are much changed by spin–orbit coupling and by correlation, which are left out, so their figures are only a rough guide.", "The rest of the states lies in shells that aren't named, such as most elements' outer s, or in no orbital, as between the atoms. Most metals' empty p shells aren't projected on, so their neighbours' counts and shares take in part of that weight.", "The d shell of Th is wide enough to take in part of the neighbours' states, so its weight in the filled states can be too high.", "The f shell of Th is empty in the free atom, so its count is mixed in from other states, and its weight in the filled states depends much on the projection.", "r²SCAN puts the empty f levels of Th too low, so their share of the lowest empty states can be too high.", "These states are calculated without spin–orbit coupling, which would split Sb 5p, Th 5f and Th 6d.", "The remaining notes are on the crystal's structure and ground state.", "Without spin–orbit coupling, a narrow gap in r²SCAN+rVV10 of a compound of Sb, Te, Hg or Tl can be too wide as well as too narrow.", "With spin–orbit coupling a gap in r²SCAN+rVV10 is usually too narrow, so it needn't be nearer the real one than the gap without."], "structure": {"cell": {"a": 4.556, "c": 7.446}, "sites": [["Li", "2d", "1/3", "2/3", 0.376], ["Th", "1a", 0, 0, 0], ["Sb", "2d", "1/3", "2/3", 0.7588]], "relaxed_in": "r²SCAN+rVV10", "starting_structure": "a calculated one from the Alexandria database"}, "values": {"filled_shells": {"Th 6d": {"electrons_per_atom": 2.5, "centre_eV": null, "lower_mark_eV": null, "upper_mark_eV": -1.0}, "Th 5f": {"electrons_per_atom": 0.5, "centre_eV": -0.96, "lower_mark_eV": -3.4, "upper_mark_eV": -0.3}, "Sb 5s": {"electrons_per_atom": 1.6, "centre_eV": -8.48, "lower_mark_eV": -8.9, "upper_mark_eV": -7.4}, "Sb 5p": {"electrons_per_atom": 4.1, "centre_eV": -1.63, "lower_mark_eV": -2.9, "upper_mark_eV": -0.6}}, "shares_within_0.3_eV_of_the_valence_band_top_percent": {"Sb 5p": 72, "Th 5f": 21, "Th 6d": 5, "the rest": 3}, "shares_within_0.3_eV_of_the_conduction_band_bottom_percent": {"Th 6d": 68, "Sb 5p": 12, "Th 5f": 8, "Sb 5s": 1, "the rest": 12}, "shares_of_the_highest_filled_state_percent": {"Sb 5p": 70, "Th 5f": 29, "the rest": 1}, "shares_of_the_lowest_empty_state_percent": {"Th 6d": 79, "Sb 5p": 9, "the rest": 11}}, "ground_state": {"method": "r²SCAN+rVV10", "program": "our DFT code", "energy_above_hull_meV_per_atom": 10, "magnetic_order": "none"}, "notes_on_the_results": {"notes": ["Part of Th 6d lies far down, among the s bands, which pull its lower mark down to −7.5 eV, and can pull its centre too, which comes out at −2.36 eV, so neither is given as a value."]}, "run_times": {"this_property": ["Our DFT code, r²SCAN+rVV10 single point with density of states (5 atoms, 256 k-points, 1,568-point k-mesh for the density of states): 12 s on 16 vCPUs (Intel Xeon)."]}}